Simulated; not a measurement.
{"formula": "Fe2Co", "space_group": "Cmmm", "property": "plasma frequency and Fermi velocity", "method": {"name": "r²SCAN", "program": "The DFT code and BoltzTraP2 26.3.1", "known_error": "In our tests on 28 metals, its plasma frequencies missed the measured ones by 13% in the median and were mostly too high, most of all in the magnets Fe and FeSn, at 1.7 and 2.6 times the measured."}, "notes": ["BoltzTraP2 interpolated the bands from 1205 irreducible k-points. The sums over the Fermi surface are at 300 K, without spin–orbit coupling. The plasma frequency is Drude's, unscreened. All electrons are taken to have one mean free path λ, which isn't calculated. Correlations that make electrons heavier are left out.", "These are the figures of the magnetic order that is given, and can change much with that order.", "The remaining notes are on the crystal's structure and ground state.", "r²SCAN puts the magnetic metals Cr, Fe and Co too low in energy beside many of their compounds, so one that has been made can seem unstable, most of all where that element is among its competing phases.", "r²SCAN can give a metal moments that are too large, or that the real one lacks, and can choose the wrong order."], "caution": "The crystal's structure or ground state is in some doubt; see the notes after the results.", "values": {"plasma_frequency_eV": 6.39, "rms_fermi_velocity_1e5_m_per_s": 7.08, "resistivity_times_mean_free_path_1e-16_ohm_m2": 10.2, "lowest_plasma_frequency_eV": 6.31, "highest_plasma_frequency_eV": 6.45, "resistivity_times_mean_free_path_along_best_axis_1e-16_ohm_m2": 9.89, "resistivity_times_mean_free_path_along_worst_axis_1e-16_ohm_m2": 10.6, "spin_polarisation_of_current_percent": 66}, "structure": {"cell": {"a": 4.015, "b": 8.528, "c": 4.013}, "sites": [["Fe", "2a", 0, 0, 0], ["Fe", "2c", 0.5, 0, 0.5], ["Fe", "4i", 0, 0.3308, 0], ["Co", "4j", 0, 0.167, 0.5]], "relaxed_in": "r²SCAN", "starting_structure": "a calculated one from the Alexandria database"}, "ground_state": {"method": "r²SCAN", "program": "dft", "energy_above_hull_meV_per_atom": 39, "magnetic_order": "ferromagnetic"}, "notes_on_the_results": {"notes": ["The plasma frequency is 6.45 eV along a, 6.39 along b and 6.31 along c, with a root mean square of 6.39.", "The resistivity times λ is 9.89 × 10⁻¹⁶ Ω m² along a, 10.1 along b and 10.6 along c, with a harmonic mean of 10.2.", "The mean plasma frequency is 5.82 eV for the majority spin and 2.64 eV for the minority spin, which add in squares. In these sums the two spins have 0.13 and 0.23 states per eV and atom, with root-mean-square velocities of 10.8 and 3.65 × 10⁵ m/s. With one relaxation time, the current's spin polarisation is 66%, in favour of the majority spin.", "The remaining notes are on the crystal's structure and ground state.", "Another structure of this formula, one from Alexandria in space group Cmmm too but with its atoms arranged differently, lies 37 meV per atom below the crystal."]}, "run_times": {"this_property": ["r²SCAN single point with band energies, 7 runs (6 atoms, 1,152 k-points, spin-polarised): from 15 s (bands at 179 k-points) to 28 s (bands at 402 k-points) on 16 vCPUs (AMD EPYC), summing to 2.4 min.", "BoltzTraP2, band interpolation and Boltzmann transport, 3 runs (6 atoms, 12 bands): from 26 s (179 irreducible k-points) to 26 s (1,205 irreducible k-points) on 4 vCPUs, summing to 78 s.", "Together these used 43 vCPU-minutes."]}}